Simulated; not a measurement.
{"formula": "Ba4OCl6", "space_group": "P6_3mc", "property": "band gap", "method": {"name": "HSE06, without phonons or spin–orbit coupling, but for the values that name the coupling", "program": "dft"}, "structure": {"cell": {"a": 9.968, "c": 7.487}, "sites": [["Ba", "2b", "1/3", "2/3", 0], ["Ba", "6c", 0.1955, 0.8045, 0.4349], ["O", "2b", "1/3", "2/3", 0.3333], ["Cl", "6c", 0.1448, 0.8552, 0.0325], ["Cl", "6c", 0.4716, 0.5284, 0.7199]], "relaxed_in": "r²SCAN+rVV10", "starting_structure": "a measured one from the Crystallography Open Database"}, "values": {"band_gap_eV": 5.96, "gap_type": "indirect", "valence_top_at": "H", "conduction_bottom_at": "Γ", "least_direct_gap_eV": 6.07, "least_direct_gap_at": "Γ", "band_gap_with_spin_orbit_eV": 5.95}, "ground_state": {"method": "r²SCAN+rVV10", "program": "dft", "energy_above_hull_meV_per_atom": 0, "band_gap_eV": 5.07, "magnetic_order": "none"}, "notes_on_the_results": {"notes": ["The gap with spin–orbit coupling is HSE06's, less the 0.01 eV that the coupling takes from the gap in r²SCAN on this structure."], "on_the_method": {"known_error": "In our tests on crystals other than halides to which it gave 4 to 6 eV, HSE06 missed 14 measured band gaps by 0.4 eV on average, nearly always too narrow, and 28 edges of absorption by as much, either way."}}, "run_times": {"this_property": ["HSE06 single point with band energies (22 atoms, 12 k-points, bands at 4 k-points): 46 s on 16 vCPUs (AMD EPYC).", "r²SCAN single point, 2 runs (22 atoms): 30 s (3×3×3 k-mesh) and 33 s (80 k-points) on 4 vCPUs.", "r²SCAN single point with band energies, 2 runs (22 atoms, 3×3×3 k-mesh): 13 s (bands at 14 k-points) and 25 s (bands at 41 k-points) on 16 vCPUs (AMD EPYC).", "r²SCAN single point with band energies (22 atoms, 3×3×3 k-mesh, bands at 12 k-points): 39 s on 4 vCPUs (AMD EPYC).", "r²SCAN+SOC single point with band energies (22 atoms, 3×3×3 k-mesh, with a search for the band edges over many further k-points): 93 s on 16 vCPUs (AMD EPYC).", "Together these used 54 vCPU-minutes.", "Of these, the runs added for a study of the band edges with spin–orbit coupling (methods run: r²SCAN, r²SCAN+SOC) used 42 vCPU-minutes.", "A calculation may also rest on runs that weren't added for it."]}}